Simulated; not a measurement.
{"material": "ScPd₂Ga on Ge(111)", "family": "metallic compounds on silicon and germanium", "design": {"semiconductor": "Ge", "face": "(111)", "contact": "ScPd2Ga"}, "name": "ScPd₂Ga on Ge(111)", "semiconductor": "Ge", "semiconductor_face": "(111)", "contact": "ScPd2Ga", "contact_structure": "relaxed from COD 1523491", "contact_space_group": "Fm-3m", "spin": "none, so any magnetic order is left out", "terminating_element": null, "segregated_element": null, "method": "Periodic cells of alternating semiconductor and contact, each with two interfaces and its own orientation of the contact, which takes the strain. The learned potential PET-MAD chose each cell's endings and arrangement. Our DFT code then relaxed all but the semiconductor's middle in r²SCAN (PAW, 480 eV). A barrier joins r²SCAN's Fermi level to the bulk's HSE06 band edges through the electrostatic potential in that middle, with spin–orbit coupling in the valence edge. It and the interface energy are means of the cell's two interfaces. The interface energy is against the bulk semiconductor and the strained contact, whose strain energy is the learned potential's, at the chemical potentials given, which are in the middle of any range that is left free, and against the pure element for any added atoms. That with no reservoir has each cell at the potentials that favour it least, of those that the two crystals allow. A relaxation has settled once its forces are under 0.12 eV/Å and the next step promises under 0.03 eV, or once they are under 0.35 eV/Å and two steps have gained under 0.03 eV.", "check_against_measurements": {"summary": "This method failed its comparison with measurements on such contacts. Against published barriers of 12 compound contacts on Si and Ge, half of them sputtered nitrides and most with one reading, it was 0.30 eV off (root mean square). The difference between two contacts was 0.36 eV off, which is worse than the 0.26 eV of predicting none, and had the right sign in only 7 of 18 pairs that differ by 0.2 eV or more. Three of the nitrides, including the worst miss, had an amorphous layer at the interface, which the calculation lacks, but it fails without them too. SiGe and interface energies are unchecked. So these values are this method's, and aren't known to be a real contact's.", "properties": {}}, "known_limit": "In the comparison with measurements, six of the seven contacts on Ge whose electron barriers were calculated under 0.35 eV measure 0.49 to 0.60 eV. So a low calculated electron barrier on Ge, or a high one for holes, is probably not a real contact's.", "notes": ["every interface is clean and at 0 K; the search lets the outer 3 to 4 Å of each crystal mix, which for a reactive metal can take up most or all of the contact, as that may be only 11 Å thick", "the search is short and can miss the lowest arrangement, and the barriers have no image lowering or band bending", "the k-mesh is shifted to leave out the zone's centre, so states at a band's very edge aren't sampled; a negative barrier means that the Fermi level lies in the band, and its size is rough", "VASP supplied the band edges' small steps from the k-mesh to the true extrema, and the spin–orbit shift"], "caution": "Some of these results are doubtful; see the notes after them.", "electron_barrier_eV": 0.34, "hole_barrier_eV": 0.32, "hse06_band_gap_eV": 0.65, "interface_energy_J_per_m2": 0.18, "interface_energy_with_no_reservoir_J_per_m2": 2.25, "values_are": "means over the cells", "cells_without_a_result": 0, "barrier_standard_error_eV": 0.21, "barrier_standard_error_is": "from the difference between a cell's two interfaces", "chemical_potentials_against_the_elements_eV": {"Ge": 0.0, "Sc": -1.2, "Pd": -0.6, "Ga": -1.2}, "cells": [{"contact_face": "(111)", "contact_strains_percent": [3.4, 3.4], "area_angstrom2": 55.8, "formula": "Ga9Ge56Pd22Sc16", "electron_barrier_eV": 0.34, "hole_barrier_eV": 0.32, "interface_energy_J_per_m2": 0.18, "rough_electron_barriers_at_the_semiconductors_upper_and_lower_faces_from_the_field_in_its_middle_eV": [0.55, 0.12], "depth_of_the_deepest_atom_whose_bonding_differs_from_the_bulks_angstrom": 4.1, "k_mesh": [4, 4, 1], "largest_force_eV_per_angstrom": 0.115, "relaxation_settled": true, "thickest_mixed_layer_angstrom": 2.6, "contact_atoms": 47, "contact_atoms_over_3.6_angstrom_from_the_semiconductors": 24, "structure_from_the_learned_potential": {"lattice_angstrom": [[8.027, 0.0, 0.0], [-4.013, 6.951, 0.0], [3.361, 0.181, 36.721]], "species": ["Ga", "Ga", "Ga", "Pd", "Pd", "Pd", "Sc", "Sc", "Pd", "Pd", "Sc", "Ge", "Ge", "Ge", "Ge", "Sc", "Sc", "Ge", "Ge", "Ge", "Ge", "Ge", "Ge", "Ge", "Ge", "Ge", "Ge", "Ge", "Ge", "Ge", "Ge", "Ge", "Ge", "Ge", "Ge", "Ge", "Ge", "Ge", "Ge", "Ge", "Ge", "Ge", "Ge", "Ge", "Ge", "Ge", "Ge", "Ge", "Ge", "Ge", "Ge", "Ge", "Ge", "Ge", "Ge", "Ge", "Ge", "Ge", "Ge", "Ge", "Ge", "Ge", "Ge", "Ge", "Ge", "Pd", "Pd", "Sc", "Sc", "Sc", "Ge", "Ge", "Ge", "Sc", "Sc", "Ge", "Pd", "Pd", "Pd", "Ga", "Ga", "Ga", "Pd", "Pd", "Pd", "Sc", "Sc", "Sc", "Pd", "Pd", "Pd", "Ga", "Ga", "Ga", "Pd", "Pd", "Pd", "Sc", "Sc", "Sc", "Pd", "Pd", "Pd"], "cartesian_positions_angstrom": [[-0.639, 3.35, -14.969], [3.535, 5.558, -14.836], [3.35, 1.154, -14.703], [0.694, 0.965, -14.251], [4.88, 3.25, -14.144], [1.306, 4.634, -13.7], [-1.667, 5.802, -13.225], [5.809, 0.439, -13.141], [-0.692, 2.717, -12.532], [3.785, 5.05, -12.231], [2.273, 2.462, -12.07], [0.211, 4.791, -11.512], [0.223, 0.52, -11.601], [5.122, 3.077, -11.447], [4.045, 0.479, -11.079], [-2.08, 5.753, -10.12], [2.243, 5.743, -10.132], [2.041, 3.325, -8.952], [5.91, 3.392, -8.808], [0.06, 0.123, -8.647], [0.049, 6.94, -8.587], [0.028, 4.494, -7.871], [3.958, 4.595, -7.804], [6.044, 1.191, -7.774], [2.079, 1.206, -7.748], [2.007, 1.158, -5.325], [0.0, 4.634, -5.325], [6.02, 1.158, -5.325], [4.013, 4.634, -5.325], [4.013, 2.317, -4.506], [2.007, 5.793, -4.506], [0.0, 2.317, -4.506], [-2.007, 5.793, -4.506], [4.013, 2.317, -2.048], [2.007, 5.793, -2.048], [0.0, 2.317, -2.048], [-2.007, 5.793, -2.048], [-2.007, 3.476, -1.229], [-4.013, 6.951, -1.229], [2.007, 3.476, -1.229], [0.0, 6.951, -1.229], [6.02, 3.476, 1.229], [4.013, 6.951, 1.229], [2.007, 3.476, 1.229], [0.0, 6.951, 1.229], [0.0, 4.634, 2.048], [2.007, 1.158, 2.048], [4.013, 4.634, 2.048], [6.02, 1.158, 2.048], [0.0, 4.634, 4.506], [2.007, 1.158, 4.506], [4.013, 4.634, 4.506], [6.02, 1.158, 4.506], [2.007, 5.793, 5.325], [4.013, 2.317, 5.325], [-2.007, 5.793, 5.325], [0.0, 2.317, 5.325], [1.988, 5.839, 7.772], [-1.998, 5.758, 7.79], [3.947, 2.395, 7.8], [-0.061, 2.375, 7.834], [4.042, 6.962, 8.619], [3.964, 0.075, 8.667], [1.924, 3.542, 8.757], [-2.096, 3.465, 8.817], [1.352, 5.915, 10.447], [1.422, 1.514, 10.469], [6.503, 1.969, 11.24], [-1.568, 5.428, 10.914], [3.519, 3.653, 11.091], [3.816, 0.855, 11.475], [3.861, 6.46, 11.145], [0.704, 3.735, 11.722], [1.281, 1.225, 13.102], [1.67, 6.17, 13.074], [-2.513, 3.855, 13.184], [2.634, 3.584, 13.738], [-1.402, 1.723, 14.162], [-0.978, 6.087, 13.653], [0.056, 3.931, 14.644], [3.968, 1.565, 14.615], [3.781, 6.523, 15.164], [5.059, 4.234, 15.591], [1.154, 6.536, 15.77], [1.077, 1.845, 15.81], [-1.523, 6.434, 16.397], [6.544, 1.737, 16.89], [2.485, 4.137, 16.436], [3.734, 1.931, 17.193], [-0.264, 4.258, 17.211], [4.009, 6.15, 17.723], [5.266, 3.953, 18.315], [1.334, 6.12, 18.304], [1.358, 1.437, 18.347], [-1.384, 6.065, 19.266], [6.915, 1.085, 19.481], [2.708, 3.821, 19.195], [4.114, 1.414, 19.836], [0.026, 3.631, 19.876], [4.129, 5.887, 20.558], [5.611, 3.391, 20.901], [1.275, 5.923, 20.85], [1.492, 1.358, 20.917]]}, "structure_relaxed_in_r2scan": {"lattice_angstrom": [[8.027, 0.0, 0.0], [-4.013, 6.951, 0.0], [3.346, 0.151, 36.722]], "species": ["Ga", "Ga", "Ga", "Pd", "Pd", "Pd", "Sc", "Sc", "Pd", "Pd", "Sc", "Ge", "Ge", "Ge", "Ge", "Sc", "Sc", "Ge", "Ge", "Ge", "Ge", "Ge", "Ge", "Ge", "Ge", "Ge", "Ge", "Ge", "Ge", "Ge", "Ge", "Ge", "Ge", "Ge", "Ge", "Ge", "Ge", "Ge", "Ge", "Ge", "Ge", "Ge", "Ge", "Ge", "Ge", "Ge", "Ge", "Ge", "Ge", "Ge", "Ge", "Ge", "Ge", "Ge", "Ge", "Ge", "Ge", "Ge", "Ge", "Ge", "Ge", "Ge", "Ge", "Ge", "Ge", "Pd", "Pd", "Sc", "Sc", "Sc", "Ge", "Ge", "Ge", "Sc", "Sc", "Ge", "Pd", "Pd", "Pd", "Ga", "Ga", "Ga", "Pd", "Pd", "Pd", "Sc", "Sc", "Sc", "Pd", "Pd", "Pd", "Ga", "Ga", "Ga", "Pd", "Pd", "Pd", "Sc", "Sc", "Sc", "Pd", "Pd", "Pd"], "cartesian_positions_angstrom": [[-0.594, 3.402, -15.003], [3.535, 5.575, -14.845], [3.396, 1.2, -14.659], [0.747, 1.002, -14.284], [4.93, 3.27, -14.154], [1.328, 4.661, -13.614], [-1.606, 5.848, -13.245], [5.829, 0.467, -13.142], [-0.662, 2.714, -12.604], [3.836, 5.023, -12.27], [2.286, 2.469, -12.025], [0.141, 4.72, -11.432], [0.269, 0.518, -11.722], [5.159, 3.067, -11.453], [4.077, 0.478, -11.077], [-2.128, 5.806, -10.149], [2.291, 5.768, -10.26], [2.048, 3.334, -8.974], [5.934, 3.393, -8.839], [0.022, 0.042, -8.57], [0.011, 6.935, -8.572], [0.037, 4.497, -7.875], [3.958, 4.559, -7.793], [6.016, 1.186, -7.777], [2.03, 1.209, -7.753], [2.007, 1.158, -5.325], [0.0, 4.634, -5.325], [6.02, 1.158, -5.325], [4.013, 4.634, -5.325], [4.013, 2.317, -4.506], [2.007, 5.793, -4.506], [0.0, 2.317, -4.506], [-2.007, 5.793, -4.506], [4.013, 2.317, -2.048], [2.007, 5.793, -2.048], [0.0, 2.317, -2.048], [-2.007, 5.793, -2.048], [-2.007, 3.476, -1.229], [-4.013, 6.951, -1.229], [2.007, 3.476, -1.229], [0.0, 6.951, -1.229], [6.02, 3.476, 1.229], [4.013, 6.951, 1.229], [2.007, 3.476, 1.229], [0.0, 6.951, 1.229], [0.0, 4.634, 2.048], [2.007, 1.158, 2.048], [4.013, 4.634, 2.048], [6.02, 1.158, 2.048], [0.0, 4.634, 4.506], [2.007, 1.158, 4.506], [4.013, 4.634, 4.506], [6.02, 1.158, 4.506], [2.007, 5.793, 5.325], [4.013, 2.317, 5.325], [-2.007, 5.793, 5.325], [0.0, 2.317, 5.325], [2.005, 5.782, 7.779], [-2.007, 5.767, 7.783], [3.94, 2.347, 7.783], [-0.036, 2.386, 7.837], [4.021, 6.972, 8.625], [4.001, 0.03, 8.645], [1.97, 3.491, 8.787], [-2.113, 3.475, 8.772], [1.34, 6.002, 10.502], [1.458, 1.563, 10.579], [6.514, 1.986, 11.156], [-1.561, 5.528, 10.792], [3.476, 3.71, 11.193], [3.845, 0.945, 11.547], [3.869, 6.489, 11.131], [0.604, 3.804, 11.758], [1.264, 1.122, 13.159], [1.803, 6.2, 13.113], [-2.175, 3.949, 13.101], [2.47, 3.507, 13.736], [-1.364, 1.762, 14.181], [-0.838, 6.154, 13.586], [0.037, 4.0, 14.711], [3.999, 1.634, 14.558], [3.768, 6.524, 15.237], [5.051, 4.187, 15.468], [1.124, 6.588, 15.775], [1.046, 1.874, 15.854], [-1.543, 6.45, 16.385], [6.54, 1.736, 16.921], [2.475, 4.166, 16.433], [3.708, 1.928, 17.168], [-0.285, 4.258, 17.249], [3.976, 6.17, 17.767], [5.23, 3.951, 18.278], [1.313, 6.129, 18.299], [1.346, 1.43, 18.367], [-1.395, 6.044, 19.262], [6.892, 1.091, 19.532], [2.694, 3.825, 19.18], [4.095, 1.41, 19.772], [-0.006, 3.619, 19.886], [4.141, 5.91, 20.598], [5.541, 3.397, 20.935], [1.259, 5.883, 20.839], [1.524, 1.373, 20.911]]}}], "notes_on_the_results": {"notes": ["at electron barriers under 0.28 eV the Fermi level is inside r²SCAN's own conduction band, whose electrons may hold the barrier up", "in its cell the two crystals have mixed, so the interface isn't abrupt: the barrier there is that of the mixed layer found, and not of the contact's own crystal and face, and the interface energy includes the heat of that reaction, as far as this thin cell and short search let it go", "the search could add or remove atoms at the chemical potentials given, as if from a reservoir, and the interface energy includes what that gained; had the two crystals been their only source, with pure elements left over, the same cells would give 2.25 J/m², or less if those elements reacted in turn"]}, "run_times": ["structure search with the learned potential PET-MAD (103 atoms): 676 s on 16 vCPUs (AMD EPYC).", "r²SCAN relaxation in our DFT code (103 atoms): 104 s on 16 vCPUs (AMD EPYC).", "r²SCAN single point in our DFT code (103 atoms): 408 s on 16 vCPUs (AMD EPYC)."]}